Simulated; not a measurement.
{"formula": "TbCoO3", "space_group": "Pnma", "property": "relaxed structure and formation energy", "method": {"name": "r²SCAN+U (U = 2.3 eV on Co)", "program": "our DFT code", "known_error": "On oxides and halides with a U in our tests, it missed measured formation enthalpies by 0.03 eV per atom and volumes by 1% on average. Its competing phases and elements may have used any of our builds. Put on one zero, their energies agreed within 0.13 meV per atom in nine of ten, but about one magnetic run in fifty ended in another state."}, "notes": ["A learned potential took the relaxation's first steps, and DFT finished it. No distortion of lower symmetry was looked for, except any that an order of spins or orbitals brings, so the crystal may be unstable against one.", "The hull is built from a list of measured and predicted phases of these elements, in the same method. Most of those were relaxed by a learned potential and then loosely by DFT, which in a few left the potential's cell as it was.", "The energies of the metals with a U, and of O₂, F₂ and Cl₂, each have a shift that is fitted to measured formation enthalpies.", "A label such as O1 counts that element's sites, in the structure's order.", "The formation energy is relative to hcp Tb (taken without spin, though weak 5d moments would lower that metal by about 20 meV per atom in r²SCAN with 4f frozen), Co's fitted energy and O₂'s fitted energy.", "Tb is calculated as trivalent, with its 4f electrons held in the core, so their moment and levels are left out. Its PAW file is pslibrary's, regenerated with an added f projector that was set by agreement with VASP.", "Holding 4f in the core leaves false steps in formation energy from one lanthanide to the next. In our tests against measurement, and relative to La₂O₃, the sesquioxides in plain r²SCAN are bound too weakly by 0.4 eV for each Pr, 0.25 for Nd and 0.1 for Sm, and too strongly by up to 0.1 for Tb to Er and 0.2 for Tm. Gd's and Lu's, with 4f in the valence, are 0.15 and 0.2 too weak on that scale. The steps are smaller in alloys. The energy above the hull mostly cancels these steps. A frozen 4f shell overstates the lanthanides' contraction. In our r²SCAN tests against measured cells, insulators' volumes were typically 2% too large with Pr or Nd and 1 to 2% too small with Dy to Tm, against 0.5% too large with Y, La or Lu. Tb's filled 4f level can really lie above the anions' bands, and narrow the gap greatly. Tb₂O₃'s measured optical gap is 3.8 eV (quoted by Gillen et al., arXiv:1208.0503), while in our test HSE06 gave 5.1 with Tb's 4f shell frozen.", "In a compound of low-spin Fe, Co or Ni without moments, the gap in r²SCAN+U can be too wide as well as too narrow."], "caution": "Some of these results are doubtful; see the notes after them.", "structure": {"cell": {"a": 5.398, "b": 7.393, "c": 5.161}, "sites": [["Tb", "4c", 0.0655, 0.25, 0.4832], ["Co", "4a", 0, 0, 0], ["O", "4c", 0.4773, 0.25, 0.5923], ["O", "8d", 0.202, 0.5472, 0.6979]], "relaxed_in": "r²SCAN+U (U = 2.3 eV on Co)", "before_relaxation": {"source": "a measured one from the Crystallography Open Database", "space_group": "Pnma", "cell": {"a": 5.398, "b": 7.424, "c": 5.202}, "sites": [["Tb", "4c", 0.0613, 0.25, 0.486], ["Co", "4a", 0, 0, 0], ["O", "4c", 0.4787, 0.25, 0.5891], ["O", "8d", 0.2022, 0.5457, 0.6979]]}}, "values": {"formation_energy_eV_per_atom": -2.607, "energy_above_hull_meV_per_atom": 0, "band_gap_eV": 1.89, "gap_is_direct": false, "least_direct_gap_eV": 1.9, "density_g_per_cm3": 8.57, "volume_Å3_per_atom": 10.3, "magnetic_order_without_4f_moments": "none", "dimensions_of_bonding": 3, "is_polar": false, "nearest_neighbours_Å": {"Co–O": 1.91, "Tb–O": 2.24}, "neighbours": {"Tb": "8 O at 2.24 to 2.57 Å [1 more O at 3.01 Å]", "Co": "6 O (2 at 1.91, 2 at 1.93 and 2 at 1.94 Å) [CoO₆ octahedron]", "O1": "2 Co at 1.91 Å (150° apart) and 2 Tb at 2.24 and 2.29 Å", "O2": "2 Co at 1.93 and 1.94 Å (149° apart) and 3 Tb (1 at 2.28, 1 at 2.45 and 1 at 2.57 Å)"}, "shortest_distances_of_other_pairs_Å": {"Tb–Co": 2.99, "Tb–Tb": 3.62, "Co–Co": 3.7}, "lowest_mixture_of_other_formulas": [{"formula": "Co3O4", "space_group": "Fd-3m", "share_of_atoms": 0.467, "formation_energy_eV_per_atom": -1.309, "structure_is_from": "the Materials Project"}, {"formula": "Tb2O3", "space_group": "Ia-3", "share_of_atoms": 0.333, "formation_energy_eV_per_atom": -3.96, "structure_is_from": "the Materials Project"}, {"formula": "Tb2O2(O2)", "space_group": "C2/m", "share_of_atoms": 0.2, "formation_energy_eV_per_atom": -3.348, "structure_is_by_analogy": true}]}, "measured": ["Measured at an unlisted temperature: a = 5.398 Å, b = 7.424 Å and c = 5.202 Å (Alonso et al., Journal of Materials Chemistry 16, 1555, 2006; COD 7221400). The relaxed volume is 1.2% smaller. In the measured cell, the relaxed fractional coordinates put every atom within 0.03 Å of its measured place.", "The measured magnetic order of its Tb atoms is antiferromagnetic, non-collinear, with A-type and G-type components, at 0.25 K, by neutron diffraction, on a powder (Knížek et al., arXiv:1309.2739, 2013). The calculation holds the 4f electrons of Tb in the core, and so leaves out their moments.", "The measured ordered moment of its Tb atoms is 8.3 ± 0.2 μB, at 0.25 K, by neutron diffraction, on a powder (Knížek et al., arXiv:1309.2739, 2013). The calculation holds the 4f electrons of Tb in the core, and so leaves out their moments.", "The measured Néel temperature of its Tb atoms is 3.3 K, by neutron diffraction, on a powder (Knížek et al., arXiv:1309.2739, 2013). The calculation holds the 4f electrons of Tb in the core, and so leaves out their moments.", "A real order can be non-collinear, or repeat over a longer distance than any of the few arrangements that are calculated.", "Measured: volume 10.42 Å³/atom (diffraction)."], "notes_on_the_results": {"notes": ["Through its 8 O, Tb shares faces with 2 Co, edges with 4 Tb and 4 Co, and corners with 6 Tb and 2 Co. Through its 6 O, Co shares faces with 2 Tb, edges with 4 Tb, and corners with 2 Tb and 6 Co (Co–O–Co 149 to 150°).", "Learned potentials relaxed some other structures of this formula and put them higher, and DFT didn't calculate them, so one may still be lower. The nearest is in space group R-3c, and is estimated to lie about 30 meV per atom higher.", "The relaxed crystal is itself among the listed phases, one from the Materials Project, and the Materials Project or the COD lists a sample in its space group.", "This is the lowest state found from six collinear starts. With the two compared states relaxed and with the full k-points, this state lies 346 meV per Co below parallel spins. Of the final runs with clear moments, the lowest is antiferromagnetic, with moments of up to 2.9 μB, and lies 117 meV per Co above the ground state.", "Occupations of the d shells' natural orbitals, out of 1 for each spin, with U = 2.3 eV on Co: Co, 0.99 × 3, 0.33, 0.32 in both spins.", "A run that starts from free atoms' orbitals, with high parallel spins, ends instead in a metal with moments of 1.9 μB. That lies 56 meV per atom above the lowest state that a search of the orbitals finds, with both on a starting guess that a learned potential had relaxed and DFT hadn't.", "The band gap is indirect, from a point near k = (0.03, 0.21, 0.19) to Γ. At their nearest, the two edges' k-points lie 0.30 Å⁻¹ apart. The least direct gap lies at a point near k = (0, 0.17, 0). Here k is in the reciprocal axes of the conventional cell."]}, "run_times": {"relaxation_and_ground_state": ["The learned potential PET-OMat, first guess at the structure, which DFT may not use (20 atoms): 8 s on 4 vCPUs (AMD EPYC).", "Our DFT code, r²SCAN+U single point, 10 runs (20 atoms): from 9 s (54 k-points, light settings) to 32 s (54 k-points, spin-polarised) on 4 vCPUs (AMD EPYC), summing to 4.1 min.", "Our DFT code, r²SCAN+U single point, 8 runs (spin-polarised): from 16 s (20 atoms, 120 k-points, light settings) to 45 s (40 atoms, 54 k-points, light settings) on 16 vCPUs (AMD EPYC), summing to 3.2 min.", "Our DFT code, r²SCAN+U search for the lowest filling of the orbitals, 2 runs (20 atoms, 18 k-points, spin-polarised, light settings): 4.1 to 10 min each on 4 vCPUs (AMD EPYC).", "Our DFT code, r²SCAN+U relaxation, 4 runs (20 atoms): from 18 s (54 k-points, spin-polarised, 6 steps) to 44 s (90 k-points, spin-polarised, 13 steps) on 16 vCPUs (AMD EPYC), summing to 1.8 min.", "Our DFT code, r²SCAN+U single point with band energies, 2 runs (20 atoms, 200 k-points): 12 s (bands at 73 k-points) and 12 s (bands at 61 k-points) on 16 vCPUs (AMD EPYC).", "Together these used 2.7 vCPU-hours."]}}